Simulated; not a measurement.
{"film": "CuAl2", "face": "θ-CuAl₂(101)", "precursor": "[Cu(Me-amd)]2", "co_reactants": ["AlH3(N(CH3)3)"], "abbreviations": {"HMe-amd": "N,N'-dimethylacetamidine, C4H10N2", "Me-amd": "N,N'-dimethylacetamidinate, C4H9N2"}, "about": "A calculated cycle of thermal atomic layer deposition (ALD), in growth on one face of the film itself, so it says nothing of nucleation on another material. Its values are calculated, and use a measurement only where they say so. The precursor and the process may never have been tried, and volatility wasn't calculated. * marks an adsorbed species, (g) a gas and (s) a solid. Formulas show which atoms are joined, and no multiple bonds.", "caveat": "In rev-vdW-DF2's tests of this slab with Cl, CO and an adatom, a finer k-mesh than the energies' moved an energy of adsorption by up to 0.03 eV (2.5%), a wider cell (where the site was the same) by 0.01 eV (1.1%), and more held layers by 0.11 eV (10.4%), where the percentages are of those energies' mean size. By rev-vdW-DF2's static energies this ending would take up more Al even at the film's Al-poor limit, so a lone fragment here binds to a face that would probably be partly covered. The film is taken to be this form of the crystal, though it may grow in another, or be amorphous.", "series": ["Thermal ALD on θ-CuAl₂(101) with AlH3(N(CH3)3), in which the metal's precursor changes", "Thermal ALD on θ-CuAl₂(101) from [Cu(Me-amd)]2, in which the co-reactant changes", "Thermal ALD from [Cu(Me-amd)]2 and AlH3(N(CH3)3), in which the film or its face changes"], "conditions": "[Cu(Me-amd)]2 at 10 Pa for 2 s, then AlH3(N(CH3)3) at 100 Pa for 10 s, each followed by 5 s in vacuum. Single Cu(Me-amd) units are in equilibrium with larger molecules, which are taken to land as such units with no barrier.", "method": {"slab": "The slab was cut from the crystal at rev-vdW-DF2's lattice (a = 6.044, c = 4.870 Å), and is 6.3 Å thick, with its lowest 42% of atoms held and Al and Cu outermost. In rev-vdW-DF2 its surface energy is 20% above that of the lowest face that was tried, (001), at chemical potentials midway between those of the film's equilibria with its two neighbouring solids.", "dft": "Plane-wave PAW DFT in our DFT code. Each adsorbed fragment and each step was calculated alone on a slab about 11 to 14 Å wide. Learned potentials proposed poses and paths, and rev-vdW-DF2 gave the structures and the adsorbates' harmonic vibrations. r²SCAN+rVV10, optB88-vdW and RPBE are single points on those. optB88-vdW is close kin to rev-vdW-DF2, so their agreement shows little. RPBE has no dispersion, and can leave a molecule unbound on those structures, which acts as a false barrier to its landing, so its kinetics means little for bulky precursors.", "network": "The steps were listed by rule: the loss of each ligand, the scissions of small fragments, chosen transfers of H and of ligands, and the ways to volatile products. A step outside that list may be faster. A metal complex or silane that any of our cycles doses is taken only in the pose in which it lands, even where a step makes it on the face. Some have a form that is lower by 0.2 to about 2 eV, so such a step can be far too slow. A larger ligand breaks down only by the one or two routes that a rough search with the learned potential PET-MAD found easiest, and takes H in one order. That choice matters: for one Ru precursor, adding other cycles' carbon fragments cut the growth 7 to 600 times, and the precursor's own deposition thousands of times. The co-reactant by itself runs on all this cycle's steps, which depend on the precursor's ligands, so its own deposit, and whether growth counts as self-limited, can differ greatly between cycles on one face.", "rates": "Harmonic transition-state theory, on the adsorbates' own modes less a saddle's lowest, with those under 50 cm⁻¹ raised to that, and ideal gases with their full entropy. There's no tunnelling, and equivalent paths count once. Diffusion and a molecule's landing in its adsorbed state are assumed to have no barrier. An atom joins or leaves a solid, with no barrier, as a bare adatom. On a flat face a lone one usually lies well above the solid, so the last ligand may leave more easily at a real step or island. A metal atom can also do so with one of the face's O, as at a kink, and in a further run with one halogen. Either can give etching, which may or may not be real. Where DFT's layers of a compound film's own elements, or of Al or Zn, gather into islands, atoms also pass straight between those and the solids, which can speed etching as well as growth, though a step's values are a lone adatom's. Other atoms first have to leave theirs.", "simulation": "Our own mean-field rate equations, with 15 sites a nm² and nothing fitted to measurements, ran from the clean face for up to 100 cycles. Residues can go on building up for thousands, so even a growth that isn't marked as still changing may later fall, or stop. By-products never return, one with a metal, Si or B but no C or H leaves no faster than its vapour pressure in that functional allows (where it isn't also a reactant, and the calculated solids and 100 Pa of O2 can make it up; RPBE's is often many powers of ten above the others', and can give false etching), and the face keeps its structure. In a cycle, residues stay on top and block the face, and a solid that their chemical potentials favour is only noted. The precursor was also run by itself, on the steps that all its cycles on this face share, and once more with its metal's carbides, nitrides, oxides and phosphides free to grow and one atomic layer of the film within reach. Any carbon of its own can also become graphite, with no barrier, in a third such run, and in no other. In those three its own O, and its N except on a nitride, are crowded as its other fragments are. No other solid has a surface of its own, so the model can miss the growth of an oxide that ends a real window. The cycles ended sooner only where they repeated exactly, or were very slow to integrate. Any others are marked as still changing if their deposit varied by over 5% plus 0.005 atoms a nm² in the last 30, unless they swing. A swing's mean can depend on the time steps. The metal and each calculated compound of the film's two elements can grow, with no barrier to nucleation or to mixing, though a bare metal atom reaches a compound only through its pure solid, and one atomic layer of the earlier film can react in each cycle, or in the whole of a reactant's run by itself. Many windows rest on that depth. Bare foreign adatoms that are under 1e-20 a site name no solid, unless the face also holds islands of them, or bare carbon chains.", "crowding": "A fragment's binding weakens as in DFT's layers of it, or of one with the same two or more atoms other than H, and steeply beyond the densest, which a small cell can make too sharp for a large ligand. Any other, and NH3, is raised by the layer's spreading pressure times its van der Waals footprint, and if it's volatile by at most its binding. Any attraction in DFT's layers is left out, unless single atoms gather into islands. A gas with a calculated vapour pressure counts as volatile above 1e-4 Pa, a sharp switch that can itself start or stop the growth. Only this cycle's own layers lend their curves, so another cycle on this face may crowd the same fragment differently. A molecule that may lie on top of the layer takes almost no room, so one that evaporates slowly can pile up past a layer. A metal complex's saddle is raised as its reactants are, and any other by the mean of its two sides. There are no hydrogen bonds between unlike species, so NH3 and H2O are hindered too much. In 5678 of our rev-vdW-DF2 calculations of a fragment or a saddle in a layer of another, made after this rule was chosen, the mean rise was 0.52 eV, and 0.80 eV by this rule, whose mean error was 0.50 eV (77% of the rises' mean size). 40% of those layers were of O, CO, Cl or F, and 75% on pure metals. A full layer can jam, since a step's products need their whole size in it, which can give a false lack of growth. Growth can be very sensitive to those sizes: making one residue 7% smaller cut one cycle's a hundredfold, and giving fragments that differ only in H their own sizes, in place of one, moved some onsets by over 200 K, in several functionals alike. The model also assumes that H crowds only H, that bare metal atoms crowd only each other, that a co-reactant's own O, N, halogen, Si, B, Al or Zn species crowd only each other (but for O beside a halide or oxide precursor), and that all the rest crowd each other. In DFT's layers those groups do crowd each other. The assumption stands in for a real layer's defects and for reactions on top of it, so the groups' amounts can add up to more than a real face holds. One further run has a single group. Where a layer was calculated in two cells, and its lone fragment binds more strongly in the wider one than in the narrower, that gain is left out, as is any smaller repulsion. Once off its Al, the alane's amine is crowded with the precursor's residues, on its own layer's curve, but is raised by at most its binding."}, "checks_against_measurements": ["This model missed our pass mark against published processes (70% of each outcome right, and temperatures within 50 K, better than guessing their median and 75% in order). So did an earlier version, whose cases guided its changes. It ran at its own doses, on flat faces, and is fitted to no case, but wasn't built blind to any. Growth counted, self-limited or not, at any temperature that the paper tried, unless one foreign solid stayed favoured. The figures are rev-vdW-DF2's. Its new cases are too few for a pass. Of 6 processes that grew the metal, it grew it in 3, but all of those are just old cases with one more dose. In 6 that grew an oxide or a nitride, it grew no metal, but nothing else either. For 7 precursors, its temperatures of decomposition were a mean 219 K from the published ones (42% of the absolute temperature; +162 K with its sign), or 120 K (23%; +40 K) if their carbon can become graphite, against 85 K for guessing their median. Many of the published ones are only upper bounds, and one is disputed. On the old cases, which are no test of the changes, it grew the metal in 19 of the 24 that did (RPBE in 4, and rev-vdW-DF2 in 2 if every adsorbate crowds every other), and wrongly in 3 of the 11 that didn't. It was off by 78 K (16%; +58 K) in 18 lowest reported temperatures of growth, against 47 K for guessing, and by 267 K (50%; +255 K) in 8 of decomposition, or 126 K (24%; +37 K) with graphite, against 86 K. Temperatures outside 50 to 650 °C count as those ends, and without graphite 9 of the 15 precursors didn't decompose below 650 °C. Most of the processes that grew the metal burn the ligands of Ru, Rh or Ir, and none confirms the model's growth from a chloride, or of a silicide or an aluminide.", "The model also missed our pass mark on published processes for Co, Cu, Ni, Pt, W and four nitrides, with no silicide or aluminide among them. They were listed beforehand, but the model was then changed after runs on closely related cycles, and a few weren't calculated. In rev-vdW-DF2 it grew the metal in 13 of 15 that did (7 if every adsorbate crowds every other, and 4 in RPBE), though two of those were only a Cu precursor's own decomposition. The count stayed at 13 until more of nitrogen's steps were added, which made it 14, but that came after these results had been seen, so the gain is no test. It grew the metal in just 2 of 12 more that had been set aside as poorer tests. It grew a conducting nitride in 2 of 10 that did, and only from 450 °C. Of 28 that gave an oxide, another nitride or nothing, it wrongly grew the conductor in 11 (4 with that crowding), and nothing in 14. With O₂ or O₃ as the only co-reactant, all 12 processes of Co, Cu, Ni and W really gave oxides, but it gave the metal in 7. It was off by a mean 122 K (23% of the absolute temperature; +89 K with its sign) in 11 lowest reported temperatures of growth, most of all on the nitrides, against 79 K for guessing their median. In 11 temperatures of decomposition, many only bounds and none on Cu or Ni, it was off by 264 K (51%; +264 K), or 135 K (26%; +84 K) with graphite, against 66 K. Those figures count as 650 °C the 2 that didn't grow below that, and the 7 that didn't decompose (1 with graphite).", "Against the tabulated enthalpies of 26 whole reactions of 12 precursors (halides, carbonyls and RuO₄), for each molecule of precursor, the mean absolute error was 1.57 eV (47% of the mean size) in rev-vdW-DF2, 1.59 (47%) in r²SCAN+rVV10, 1.94 (57%) in optB88-vdW and 1.76 (52%) in RPBE. Every one was too far uphill in every method, so the methods' spread doesn't show this error. VASP repeated three of them in all but RPBE, and was a further 0.05 to 0.36 eV uphill (2% to 13% of the error). In rev-vdW-DF2, 93 differences between them of over 0.3 eV (5.1 on average) were 15% off, and 95% had the right sign. So rev-vdW-DF2 missed our pass mark (0.5 eV and 15%). For 3 that burn two precursors' ligands, the mean absolute error was 5.53 eV (8.9% of the mean size) in rev-vdW-DF2, 4.46 (7.1%) in r²SCAN+rVV10, 5.67 (9.1%) in optB88-vdW and 4.88 (7.8%) in RPBE. So rev-vdW-DF2 missed our pass mark (the same).", "Against 15 barriers of small molecules on Ru, Rh, Ir and NiAl, derived from measurements (three are those of functionals that match molecular beams, one of them RPBE), the mean absolute error was 0.41 eV (46% of the mean size) in rev-vdW-DF2, 0.50 (55%) in r²SCAN+rVV10, 0.35 (39%) in optB88-vdW and 0.16 (18%) in RPBE. On average rev-vdW-DF2 put the 7 from the gas 0.56 eV (77%) too low, the 5 splittings on the surface 0.29 eV (31%) too low and the 3 recombinations 0.28 eV (22%) too high. In rev-vdW-DF2, 29 differences between them of over 0.2 eV (0.87 on average) were 58% off, and 86% had the right sign. So rev-vdW-DF2 missed our pass mark (0.2 eV and 25%, with differences under 50% off and 85% right in sign). RPBE met it. Trends between faces are barely tested. No measured case had a halogen, a precursor or a large ligand, or was on Mo or a silicide.", "Against 9 binding energies of H, O and small molecules on Ru, Rh and Ir, derived from measurements, the mean absolute error was 0.33 eV (29% of the mean size) in rev-vdW-DF2, 0.49 (43%) in r²SCAN+rVV10, 0.33 (29%) in optB88-vdW and 0.29 (25%) in RPBE. In rev-vdW-DF2, all of them were too strong. RPBE's error is mostly that of NH₃ and two alkanes, which it binds too weakly or not at all. In rev-vdW-DF2, 7 differences between them of over 0.2 eV (0.61 on average) were 25% off, and 100% had the right sign. So rev-vdW-DF2 missed our pass mark (0.2 eV and 25%, with differences under 50% off and 85% right in sign). Trends between faces are barely tested. No measured case had a halogen, a precursor or a large ligand, or was on Mo or a compound."], "this_network": {"fragments": 71, "steps": {"with a saddle": 103, "with no saddle on their lowest proposed path": 1}, "layers": 15}, "how_steps_are_given": "Each functional's list is the reaction energy and the barrier (electronic, in eV), and log10 of the rate constant per second at 200, 300 and 400 °C. All are for the bare face, and count from reactants that lie apart, so crowding changes them. A rate is the constant times each reactant's coverage, and a landing's is for one site at its dose's pressure. The bonds and the prefactor are rev-vdW-DF2's, and the prefactor goes with the electronic barrier at 300 °C. The lists of fastest steps rank only scissions, chosen transfers and desorption, and not additions or most other reverse steps, which may be faster.", "cycle": {"simulation": "rev-vdW-DF2's at 50 °C", "outcome": "the cycles deposit an excess of the co-reactant's metal, off the film's composition; a dose converts or removes nearly all of the main solid within reach, so the amounts may depend on that assumed depth; the co-reactant by itself, from the clean face, goes on depositing its own metal", "its last cycle's balance for each Cu atom, to two figures, without traces but with side reactions, which an endless supply of gas can make huge": "20 AlH3(N(CH3)3)(g) + 0.5 [Cu(Me-amd)]2(g) → CuAl2(s) + 17 Al(s) + 0.78 AlH2(Me-amd)(g) + 0.05 AlH3(g) + 0.22 HMe-amd(g) + 20 N(CH3)3(g) + 29 H2(g)", "route": "One closed route along that cycle's net flows, for one unit of CuAl2. Others run beside it, so its net reaction needn't be the balance.", "net": {"reaction": "3 AlH3(N(CH3)3)(g) + 1/2 [Cu(Me-amd)]2(g) → CuAl2(s) + AlH2(Me-amd)(g) + 3 N(CH3)3(g) + 7/2 H2(g)", "electronic energy, and free energy at 200, 300 and 400 °C with each gas at 1 bar, in eV": {"rev-vdW-DF2": [-1.57, -4.24, -4.75, -5.27], "r²SCAN+rVV10": [-1.64, -4.31, -4.82, -5.34], "optB88-vdW": [-1.11, -3.77, -4.28, -4.8], "RPBE": [-2.11, -4.78, -5.29, -5.81]}, "agreement": "The functionals agree on the sign at 300 °C, where they differ by up to 1.01 eV, or 21% of its mean size.", "by_other_methods": {"about": "Enthalpy at 298 K, partly from measurement. The gases and the solid's free atoms are in each method, in Gaussians, with rev-vdW-DF2's vibrations. The atoms condense by their elements' measured enthalpies of sublimation (CRC Handbook, 2000), and a compound forms from its elements in rev-vdW-DF2. It has no spin–orbit coupling, whose lowering of a heavy atom would put deposition further downhill. No rate or simulation uses it. Against the tabulated enthalpies of 12 reductions of gaseous halides and oxides by H₂, the mean absolute error was 0.46 eV (20% of the mean size) in ωB97M-V, 0.55 (23%) in ωB97M(2) and 0.35 (15%) in CCSD(T). So ωB97M-V missed our pass mark (0.5 eV and 15%). On the 26 reactions by which the slabs' methods were checked, the mean absolute error was 0.72 eV (21% of the mean size) in ωB97M-V, 0.85 (25%) in ωB97M(2) and 0.32 (9.4%) in CCSD(T). On the 3 that burn ligands, the mean absolute error was 1.68 eV (2.7% of the mean size) in ωB97M-V, 1.68 (2.7%) in ωB97M(2) and 0.32 (2.1%) in CCSD(T) (on the 1 that gave a value). No scored case had Rh or Ir.", "enthalpy_at_25_°C_eV": {"CCSD(T)": -0.93, "ωB97M-V": -1.24, "ωB97M(2)": -0.88}}}, "doses": [{"dose": "[Cu(Me-amd)]2", "sum": "1/2 [Cu(Me-amd)]2(g) + Al* → CuAl(s) + Me-amd*", "steps": [{"step": "[Cu(Me-amd)]2(g) → 2 Cu(Me-amd)*", "times": "1/2", "rev-vdW-DF2": [-4.99, 0.0, 3.7, 3.6, 3.6], "r²SCAN+rVV10": [-5.95, 0.0, 3.7, 3.6, 3.6], "optB88-vdW": [-4.98, 0.0, 3.7, 3.6, 3.6], "RPBE": [-2.92, 0.0, 3.7, 3.6, 3.6]}, {"step": "Cu(Me-amd)* → Cu* + Me-amd*", "rev-vdW-DF2": [0.11, 0.39, 8.1, 8.8, 9.3], "r²SCAN+rVV10": [0.29, 0.53, 6.6, 7.6, 8.3], "optB88-vdW": [0.07, 0.36, 8.4, 9.1, 9.5], "RPBE": [-0.03, 0.47, 7.3, 8.1, 8.7], "bonds_at_the_saddle": "Cu–N 2.51 Å", "log10_prefactor": 12.2}, {"step": "Cu* → Cu(s)", "reaction_energy_eV": {"rev-vdW-DF2": 0.0, "r²SCAN+rVV10": 0.02, "optB88-vdW": -0.02, "RPBE": 0.13}}, {"step": "Cu(s) + Al* → CuAl(s)", "reaction_energy_eV": {"rev-vdW-DF2": -0.46, "r²SCAN+rVV10": -0.43, "optB88-vdW": -0.48, "RPBE": -0.46}}]}, {"dose": "AlH3(N(CH3)3)", "sum": "CuAl(s) + 3 AlH3(N(CH3)3)(g) + Me-amd* → CuAl2(s) + AlH2(Me-amd)(g) + Al* + 3 N(CH3)3(g) + 7/2 H2(g)", "steps": [{"step": "AlH3(N(CH3)3)(g) → AlH3(N(CH3)3)*", "times": "3", "rev-vdW-DF2": [-1.18, 0.0, 4.9, 4.9, 4.9], "r²SCAN+rVV10": [-1.4, 0.0, 4.9, 4.9, 4.9], "optB88-vdW": [-1.16, 0.0, 4.9, 4.9, 4.9], "RPBE": [-0.29, 0.0, 3.1, 2.7, 2.5]}, {"step": "AlH3(N(CH3)3)* → AlH3* + N(CH3)3*", "times": "3", "rev-vdW-DF2": [-0.05, 0.65, 7.0, 8.2, 9.0], "r²SCAN+rVV10": [-0.08, 0.8, 5.4, 6.9, 7.9], "optB88-vdW": [-0.05, 0.62, 7.3, 8.4, 9.2], "RPBE": [-0.02, 0.51, 8.5, 9.4, 10.0], "bonds_at_the_saddle": "Al–N 3.19 Å", "log10_prefactor": 13.9}, {"step": "N(CH3)3* → N(CH3)3(g)", "times": "3", "rev-vdW-DF2": [1.04, 1.04, 6.4, 8.1, 9.3], "r²SCAN+rVV10": [1.25, 1.25, 4.3, 6.3, 7.8], "optB88-vdW": [1.1, 1.1, 5.8, 7.6, 8.9], "RPBE": [0.23, 0.23, 13.0, 13.1, 13.1], "log10_prefactor": 17.3}, {"step": "AlH3* → AlH2* + H*", "times": "3", "rev-vdW-DF2": [-0.09, 0.2, 11.0, 11.4, 11.6], "r²SCAN+rVV10": [-0.24, 0.14, 11.8, 12.0, 12.1], "optB88-vdW": [-0.04, 0.25, 10.6, 11.0, 11.3], "RPBE": [-0.12, 0.23, 10.8, 11.2, 11.4], "bonds_at_the_saddle": "Al–H 2.49 Å", "log10_prefactor": 13.2}, {"step": "AlH2* + Me-amd* → AlH2(Me-amd)*", "rev-vdW-DF2": [-0.29, 0.08, 11.9, 12.0, 12.1], "r²SCAN+rVV10": [-0.39, 0.0, 13.0, 13.0, 12.9], "optB88-vdW": [-0.31, 0.07, 12.0, 12.1, 12.2], "RPBE": [-0.08, 0.23, 10.3, 10.7, 11.0], "bonds_at_the_saddle": "Al–N 2.68 Å", "log10_prefactor": 12.7}, {"step": "AlH2(Me-amd)* → AlH2(Me-amd)(g)", "rev-vdW-DF2": [1.6, 1.6, 3.5, 6.3, 8.3], "r²SCAN+rVV10": [1.88, 1.88, 0.6, 3.9, 6.2], "optB88-vdW": [1.62, 1.62, 3.3, 6.2, 8.1], "RPBE": [0.24, 0.24, 13.0, 13.1, 13.1], "log10_prefactor": 20.4}, {"step": "AlH2* → AlH* + H*", "times": "2", "rev-vdW-DF2": [-0.13, 0.32, 10.1, 10.7, 11.1], "r²SCAN+rVV10": [-0.33, 0.19, 11.5, 11.8, 12.0], "optB88-vdW": [-0.04, 0.4, 9.3, 10.0, 10.4], "RPBE": [-0.23, 0.25, 10.9, 11.3, 11.6], "bonds_at_the_saddle": "Al–H 2.24 Å", "log10_prefactor": 13.5}, {"step": "AlH* → Al* + H*", "times": "2", "rev-vdW-DF2": [-0.29, 0.28, 10.0, 10.5, 10.8], "r²SCAN+rVV10": [-0.44, 0.32, 9.6, 10.1, 10.5], "optB88-vdW": [-0.25, 0.29, 9.9, 10.4, 10.7], "RPBE": [-0.23, 0.38, 8.9, 9.6, 10.0], "bonds_at_the_saddle": "Al–H 2.01 Å", "log10_prefactor": 12.9}, {"step": "CuAl(s) + Al* → CuAl2(s)", "reaction_energy_eV": {"rev-vdW-DF2": -0.08, "r²SCAN+rVV10": 0.05, "optB88-vdW": -0.08, "RPBE": -0.08}}, {"step": "2 H* → H2*", "times": "7/2", "rev-vdW-DF2": [0.45, 1.13, 1.8, 3.9, 5.4], "r²SCAN+rVV10": [0.78, 1.2, 1.1, 3.3, 4.8], "optB88-vdW": [0.41, 1.2, 1.1, 3.3, 4.9], "RPBE": [0.34, 1.17, 1.5, 3.6, 5.1], "bonds_at_the_saddle": "H–H 1.23 Å", "log10_prefactor": 13.9}, {"step": "H2* → H2(g)", "times": "7/2", "rev-vdW-DF2": [0.04, 0.04, 11.5, 11.4, 11.4], "r²SCAN+rVV10": [0.04, 0.04, 11.6, 11.5, 11.4], "optB88-vdW": [0.06, 0.06, 11.4, 11.3, 11.3], "RPBE": [-0.01, 0.0, 12.1, 11.9, 11.7], "log10_prefactor": 11.8}]}]}, "competing_reactions": {"fastest_steps_of_each_reactant_and_ligand": {"Cu(Me-amd)*": [{"step": "Cu(Me-amd)* → Cu* + Me-amd*", "values": "as above"}, {"step": "Cu(Me-amd)* + H* → Cu* + HMe-amd*", "rev-vdW-DF2": [0.56, 1.31, -0.6, 1.8, 3.5], "r²SCAN+rVV10": [0.71, 1.47, -2.3, 0.4, 2.3], "optB88-vdW": [0.58, 1.37, -1.2, 1.3, 3.1], "RPBE": [0.3, 1.28, -0.2, 2.1, 3.8], "bonds_at_the_saddle": "Cu–N 2.12 Å, N–H 1.40 Å", "log10_prefactor": 13.4}, {"step": "Cu(Me-amd)* → Cu(CH3NC(CH2)NCH3)* + H*", "rev-vdW-DF2": [0.66, 1.43, -1.8, 0.5, 2.1], "r²SCAN+rVV10": [0.71, 1.56, -3.3, -0.7, 1.1], "optB88-vdW": [0.63, 1.43, -1.8, 0.5, 2.1], "RPBE": [0.91, 1.77, -5.5, -2.5, -0.4], "bonds_at_the_saddle": "C–H 1.75 Å", "log10_prefactor": 13.0}, {"step": "Cu(Me-amd)* → Cu(Me-amd)(g)", "rev-vdW-DF2": [4.76, 4.76, -30.2, -21.6, -15.6], "r²SCAN+rVV10": [5.46, 5.46, -37.7, -27.8, -20.8], "optB88-vdW": [4.77, 4.77, -30.3, -21.7, -15.6], "RPBE": [3.41, 3.41, -15.8, -9.7, -5.5], "log10_prefactor": 20.3}], "AlH3(N(CH3)3)*": [{"step": "AlH3(N(CH3)3)* → AlH2(N(CH3)3)* + H*", "rev-vdW-DF2": [-0.29, 0.22, 11.0, 11.4, 11.6], "r²SCAN+rVV10": [-0.42, 0.15, 11.8, 12.0, 12.1], "optB88-vdW": [-0.21, 0.27, 10.5, 10.9, 11.2], "RPBE": [-0.44, 0.21, 11.1, 11.4, 11.7], "bonds_at_the_saddle": "Al–H 2.06 Å", "log10_prefactor": 13.3}, {"step": "AlH3(N(CH3)3)* → AlH3* + N(CH3)3*", "values": "as above"}, {"step": "AlH3(N(CH3)3)* → AlH3(N(CH3)3)(g)", "rev-vdW-DF2": [1.18, 1.18, 5.3, 7.4, 8.8], "r²SCAN+rVV10": [1.4, 1.4, 3.0, 5.5, 7.2], "optB88-vdW": [1.16, 1.16, 5.6, 7.6, 9.0], "RPBE": [0.29, 0.29, 13.0, 13.1, 13.1], "log10_prefactor": 17.8}], "Me-amd*": [{"step": "Me-amd* → CH3CNCH3* + CH3N*", "rev-vdW-DF2": [-0.11, 1.09, 2.1, 4.0, 5.3], "r²SCAN+rVV10": [-0.19, 1.15, 1.5, 3.5, 4.8], "optB88-vdW": [-0.18, 1.05, 2.5, 4.3, 5.6], "RPBE": [-0.02, 1.37, -0.9, 1.5, 3.2], "bonds_at_the_saddle": "C–N 2.16 Å", "log10_prefactor": 13.6}, {"step": "Me-amd* → CH3NC(CH2)NCH3* + H*", "rev-vdW-DF2": [0.53, 1.31, 0.3, 2.4, 3.9], "r²SCAN+rVV10": [0.5, 1.2, 1.5, 3.4, 4.7], "optB88-vdW": [0.52, 1.36, -0.2, 2.0, 3.5], "RPBE": [0.84, 1.7, -3.8, -1.0, 1.0], "bonds_at_the_saddle": "C–H 1.74 Å", "log10_prefactor": 13.9}], "N(CH3)3*": [{"step": "N(CH3)3* → N(CH3)3(g)", "values": "as above"}, {"step": "N(CH3)3* → CH3N(CH2)CH3* + H*", "rev-vdW-DF2": [0.36, 1.56, -2.4, 0.2, 2.1], "r²SCAN+rVV10": [0.23, 1.48, -1.5, 0.9, 2.7], "optB88-vdW": [0.37, 1.65, -3.4, -0.6, 1.4], "RPBE": [0.53, 1.73, -4.2, -1.2, 0.8], "bonds_at_the_saddle": "C–H 1.67 Å", "log10_prefactor": 13.9}]}, "the_precursor_alone": {"about": "One dose and purge of the precursor on the clean face at 400 °C, in rev-vdW-DF2's simulation.", "gases_given_off_less_taken_up_per_nm2": {"HCN(g)": 94, "CH3CHNCH3(g)": 94, "[Cu(Me-amd)]2(g)": -64, "H2(g)": 41, "HMe-amd(g)": 29, "C2H2(g)": 2.1, "C2H4(g)": 2.0}, "left_on_each_nm2": {"Cu*": 6.5, "N*": 4.1, "CH3NC(CH)N*": 1.6, "C*": 1.2, "CHCN*": 0.13}, "one_of_its_routes": "[Cu(Me-amd)]2(g) → 2 Cu(s) + HMe-amd(g) + CH3CHNCH3(g) + HCN(g)", "steps": [{"step": "[Cu(Me-amd)]2(g) → 2 Cu(Me-amd)*", "values": "as above"}, {"step": "Cu(Me-amd)* → Cu* + Me-amd*", "times": "2", "values": "as above"}, {"step": "Me-amd* → CH3CNCH3* + CH3N*", "values": "as above"}, {"step": "CH3N* → CH2N* + H*", "rev-vdW-DF2": [0.56, 1.36, 0.0, 2.2, 3.8], "r²SCAN+rVV10": [0.41, 1.42, -0.7, 1.7, 3.3], "optB88-vdW": [0.55, 1.41, -0.6, 1.8, 3.4], "RPBE": [0.98, 1.48, -1.3, 1.2, 2.9], "bonds_at_the_saddle": "C–H 1.67 Å", "log10_prefactor": 14.2}, {"step": "CH2N* → HCN* + H*", "rev-vdW-DF2": [0.42, 1.08, 3.2, 5.0, 6.2], "r²SCAN+rVV10": [0.42, 1.2, 2.0, 4.0, 5.4], "optB88-vdW": [0.47, 1.16, 2.4, 4.3, 5.6], "RPBE": [0.37, 1.04, 3.6, 5.3, 6.5], "bonds_at_the_saddle": "C–H 1.86 Å", "log10_prefactor": 14.5}, {"step": "Me-amd* + H* → HMe-amd*", "rev-vdW-DF2": [0.45, 1.18, 0.9, 3.1, 4.6], "r²SCAN+rVV10": [0.42, 1.29, -0.2, 2.1, 3.8], "optB88-vdW": [0.51, 1.27, 0.0, 2.3, 3.9], "RPBE": [0.33, 1.35, -0.8, 1.6, 3.4], "bonds_at_the_saddle": "N–H 1.41 Å", "log10_prefactor": 13.5}, {"step": "HMe-amd* → HMe-amd(g)", "rev-vdW-DF2": [1.49, 1.49, 2.8, 5.4, 7.1], "r²SCAN+rVV10": [1.78, 1.78, -0.2, 2.9, 5.0], "optB88-vdW": [1.54, 1.54, 2.3, 4.9, 6.8], "RPBE": [0.5, 0.5, 13.0, 13.1, 13.1], "log10_prefactor": 18.5}, {"step": "CH3CNCH3* + H* → CH3CHNCH3*", "rev-vdW-DF2": [-0.16, 0.73, 5.5, 6.8, 7.8], "r²SCAN+rVV10": [0.03, 0.96, 3.1, 4.8, 6.0], "optB88-vdW": [-0.19, 0.75, 5.3, 6.7, 7.6], "RPBE": [-0.05, 0.73, 5.5, 6.8, 7.7], "bonds_at_the_saddle": "C–H 1.54 Å", "log10_prefactor": 13.2}, {"step": "CH3CHNCH3* → CH3CHNCH3(g)", "rev-vdW-DF2": [1.35, 1.35, 4.7, 7.0, 8.7], "r²SCAN+rVV10": [1.51, 1.51, 3.0, 5.6, 7.5], "optB88-vdW": [1.44, 1.44, 3.7, 6.3, 8.0], "RPBE": [0.28, 0.28, 13.0, 13.1, 13.1], "log10_prefactor": 18.9}, {"step": "HCN* → HCN(g)", "rev-vdW-DF2": [1.49, 1.49, 1.6, 4.3, 6.2], "r²SCAN+rVV10": [1.55, 1.55, 1.0, 3.8, 5.7], "optB88-vdW": [1.51, 1.51, 1.4, 4.1, 6.0], "RPBE": [0.63, 0.63, 10.8, 11.9, 12.7], "log10_prefactor": 17.4}, {"step": "Cu* → Cu(s)", "times": "2", "values": "as above"}]}, "by_thermodynamics": {"about": "Each reactant's most favourable overall reaction by itself or with the film, whatever its rate, among the calculated solids and this network's gases, by rev-vdW-DF2's free energy at 300 °C.", "[Cu(Me-amd)]2": {"reaction": "50/3 CuAl2(s) + [Cu(Me-amd)]2(g) → 8/3 Al4C3(s) + 56/3 CuAl(s) + 4 AlN(s) + 9 H2(g)", "electronic energy, and free energy at 200, 300 and 400 °C with each gas at 1 bar, in eV": {"rev-vdW-DF2": [-14.93, -20.02, -20.63, -21.26], "r²SCAN+rVV10": [-17.41, -22.5, -23.11, -23.74], "optB88-vdW": [-17.39, -22.48, -23.1, -23.72], "RPBE": [-9.84, -14.93, -15.54, -16.17]}, "agreement": "The functionals agree on the sign at 300 °C, where they differ by up to 7.57 eV, or 37% of its mean size."}, "AlH3(N(CH3)3)": {"reaction": "4 CuAl2(s) + AlH3(N(CH3)3)(g) → Al4C3(s) + 4 CuAl(s) + AlN(s) + 6 H2(g)", "electronic energy, and free energy at 200, 300 and 400 °C with each gas at 1 bar, in eV": {"rev-vdW-DF2": [-2.93, -6.32, -6.81, -7.31], "r²SCAN+rVV10": [-3.4, -6.79, -7.28, -7.78], "optB88-vdW": [-3.58, -6.97, -7.46, -7.96], "RPBE": [-1.53, -4.92, -5.4, -5.91]}, "agreement": "The functionals agree on the sign at 300 °C, where they differ by up to 2.06 eV, or 31% of its mean size."}}, "decomposition_in_the_gas": {"method": "Single points in Gaussian bases in our DFT code, on PBE0-D3(BJ) structures, for the single steps that a search with the learned potential OrbMol-v2 found likeliest. Saddles have transition-state theory's rates, and bonds that break without one a ceiling, from rejoining at every collision. The rates are for 10 Pa of the vapour in 100 Pa of N2, and are forward ones alone, so less is lost where the products rejoin. Surfaces, chains and routes of several steps aren't counted, and can be far faster. Against 5 measured rates of silanes' and aluminium alkyls' eliminations at high pressure, the rates were off by a mean factor of 18.1 in ωB97M-V, 19.8 in PBE0-D3(BJ) and 86.0 in r²SCAN-D4. As free-energy barriers, in ωB97M-V, 8 differences between them of over 0.2 eV (0.68 on average) were 29% off, and 100% had the right sign. So ωB97M-V missed our pass mark (tenfold, with differences under 50% off and 85% right in sign). No transition metal's rate was checked, nor the slowing at low pressure. These rates aren't in the simulation.", "[Cu(Me-amd)]2": {"fastest_at_400_°C": "Cu(Me-amd) → CuH + CH3NC(CH3)NCH2", "doubts": ["These are the rates of the route through single Cu(Me-amd) alone, and neither the vapour's rate nor a ceiling on it: at 300 °C it's mostly oligomers, which may decompose far faster by themselves."], "log10 of the calculated channels' forward rate per second at 200, 300 and 400 °C": {"ωB97M-V": [-14.0, -7.5, -3.3], "PBE0-D3(BJ)": [-16.1, -9.0, -4.3], "r²SCAN-D4": [-18.1, -10.8, -6.0], "ωB97M(2)": [-18.1, -10.6, -5.7], "CCSD(T)": [-17.8, -10.3, -5.5]}, "notes_on_the_results": {"doubts": ["The splitting of Cu2(Me-amd)2 isn't counted as decomposition. In ωB97M-V, under 0.1% of the formula units in 10 Pa are single Cu(Me-amd) at 100 °C, and under 0.1% at 400 °C. The total lacks their reactions with each other, and the oligomers' own channels."]}}, "AlH3(N(CH3)3)": {"fastest_at_400_°C": "AlH3(N(CH3)3) → AlH3 + N(CH3)3", "log10 of a ceiling on the calculated channels' forward rate per second at 200, 300 and 400 °C": {"ωB97M-V": [2.3, 4.2, 5.3], "PBE0-D3(BJ)": [2.3, 4.2, 5.3], "r²SCAN-D4": [2.0, 4.1, 5.2], "ωB97M(2)": [2.2, 4.2, 5.3], "CCSD(T)": [2.1, 4.1, 5.3]}}}}, "simulated_growth": {"about": "Simulated every 25 °C. Growth is the metal's atoms a nm² in the last cycle, and counts from 0.15. It's unlimited, as in chemical vapour deposition, if it's over 30 or if a dose of the precursor by itself still deposits over a quarter as much after 200 to 1,900 s of it, on the shared steps, which lack any traps or routes that this cycle's add. That deposit may then still be changing, by tenfold or more. What one reactant deposits otherwise is named at about that share, and etching is a net loss of the metal. Such rates assume an endless supply of gas. Self-limited growth needn't be saturated, since the cycle may clear the residues that stop a reactant by itself. A window is where growth is self-limited, the metal's share of the deposit is within 9 at.% of the film's, the precursor doesn't go on depositing with its residues, and no foreign solid is named. One is named only if it's favoured at the end of every dose (in unlimited growth, of the precursor's), among the elements and the incomplete set of compounds, nearly all binary, that were calculated. The face also has to hold over one atom a nm² of each of its foreign elements, even if only in whole ligands, so a solid may be favoured within a window too. Of several, the one that gains most for each of its atoms is named, though another may be more stable. Where the cycles swing, and no solid passes that test in all of them, one that passes it in over half of them is named. All four functionals put every checked deposition from a halide, a carbonyl or RuO4 too far uphill, by about half of its enthalpy's mean size, so a lack of growth, or etching, may be false even where they agree.", "doubt": "Any metal from the precursor by itself grows at this compound face's rates, though it would soon cover the face, so such growth may be false. As the precursor lands, a ligand already lets go of much of its hold on the metal, so its binding includes that, and its first barriers aren't those of the whole molecule. Whether a search finds such a form is partly chance, and can make similar precursors' binding differ by over 2 eV. The precursor's carbon has no sink in the model's main runs, so any that stays shuts the face, and limits the growth by assumption. A lack of deposition by the precursor alone, or a window's upper end, is therefore no sign that it's stable. In the other limit, if its carbon can also become graphite with no barrier, which may be too easy, the precursor alone first goes on depositing at 400 °C in rev-vdW-DF2. Only bare C atoms and chains become graphite, so any other fragments can jam the face, and delay that by over 100 K. At 375 to 400 °C in RPBE the cycles don't settle, but swing, and their mean is given. Such swings need the model's uniform layer, and may not be real. In rev-vdW-DF2 at 50 to 125 and 275 to 400 °C a dose converts or removes nearly all of the main solid in the one layer within reach, so with a deeper reach it might go on. Near or below the simulated amounts of Cu*, Me-amd*, C* and N*, DFT's layers rebuild the face or react, so their saturation is unsure, and a real face may go on reacting.", "rev-vdW-DF2": {"outcomes": {"50 to 100 °C": "the cycles deposit an excess of the co-reactant's metal, off the film's composition; a dose converts or removes nearly all of the main solid within reach, so the amounts may depend on that assumed depth; the co-reactant by itself, from the clean face, goes on depositing its own metal", "125 °C": "the cycles deposit an excess of the co-reactant's metal, off the film's composition, with solid AlN favoured; a dose converts or removes nearly all of the main solid within reach, so the amounts may depend on that assumed depth; the co-reactant by itself, from the clean face, goes on depositing its own metal", "150 to 250 °C": "the cycles deposit an excess of the co-reactant's metal, off the film's composition, with solid AlN favoured; the co-reactant by itself, from the clean face, goes on depositing its own metal", "275 to 300 °C": "the cycles deposit an excess of the co-reactant's metal, off the film's composition, with solid AlN favoured; a dose converts or removes nearly all of the main solid within reach, so the amounts may depend on that assumed depth; the co-reactant by itself, from the clean face, goes on depositing its own metal", "325 to 425 °C": "the cycles deposit an excess of the co-reactant's metal, off the film's composition; a dose converts or removes nearly all of the main solid within reach, so the amounts may depend on that assumed depth; the co-reactant by itself, from the clean face, goes on depositing its own metal", "450 to 525 °C": "unlimited growth, off the film's composition, with solid C favoured; a dose converts or removes nearly all of the main solid within reach, so the amounts may depend on that assumed depth; the co-reactant by itself, from the clean face, goes on depositing its own metal", "550 to 650 °C": "unlimited growth, off the film's composition, with solid C favoured; the co-reactant by itself, from the clean face, goes on depositing its own metal"}, "°C": [100, 150, 200, 250, 300, 350, 400], "Cu in a cycle": [9.7, 3.0, 2.9, 4.1, 12, 14, 16], "Al in a cycle": [9500, 130000, 910000, 3600000, 8500000, 11000000, 11000000], "Cu from the precursor alone, with no sink for its carbon": [0.026, 0, 0, 0, 0, 0.02, 0.31], "Cu from the precursor alone, if its residues can form solids, and its carbon graphite, with no barrier": [0.026, 0, 0, 0, 0, 0.017, 0.19], "atoms from AlH3(N(CH3)3) alone, in one dose after a long exposure of the clean face": [9600, 130000, 910000, 3600000, 8500000, 11000000, 11000000], "still_changing_in_the_last_cycle": "125 °C", "C left in broken ligands by its first dose": [0.63, 7.9, 9.2, 9.8, 12, 12, 6.2]}, "r²SCAN+rVV10": {"outcomes": {"50 to 75 °C": "the cycles deposit an excess of the co-reactant's metal, off the film's composition, with solid AlN favoured; the co-reactant by itself, from the clean face, goes on depositing its own metal", "100 °C": "the cycles deposit an excess of the co-reactant's metal, off the film's composition, with solid AlN favoured; a dose converts or removes nearly all of the main solid within reach, so the amounts may depend on that assumed depth; the co-reactant by itself, from the clean face, goes on depositing its own metal", "125 to 300 °C": "the cycles deposit an excess of the co-reactant's metal, off the film's composition, with solid AlN favoured; the co-reactant by itself, from the clean face, goes on depositing its own metal", "325 to 350 °C": "the cycles deposit an excess of the co-reactant's metal, off the film's composition, with solid AlN favoured; a dose converts or removes nearly all of the main solid within reach, so the amounts may depend on that assumed depth; the co-reactant by itself, from the clean face, goes on depositing its own metal", "375 °C": "the cycles deposit an excess of the co-reactant's metal, off the film's composition, with solid Al4C3 favoured; a dose converts or removes nearly all of the main solid within reach, so the amounts may depend on that assumed depth; the co-reactant by itself, from the clean face, goes on depositing its own metal", "400 to 500 °C": "the cycles deposit an excess of the co-reactant's metal, off the film's composition; a dose converts or removes nearly all of the main solid within reach, so the amounts may depend on that assumed depth; the co-reactant by itself, from the clean face, goes on depositing its own metal", "525 to 550 °C": "unlimited growth, off the film's composition, with solid C favoured; a dose converts or removes nearly all of the main solid within reach, so the amounts may depend on that assumed depth; the co-reactant by itself, from the clean face, goes on depositing its own metal", "575 to 650 °C": "unlimited growth, off the film's composition, with solid C favoured; the co-reactant by itself, from the clean face, goes on depositing its own metal"}, "°C": [100, 150, 200, 250, 300, 350, 400], "Cu in a cycle": [9.1, 3.7, 2.8, 2.8, 4.0, 13, 14], "Al in a cycle": [5200, 110000, 1200000, 8000000, 12000000, 11000000, 11000000], "Cu from the precursor alone, with no sink for its carbon": [0, 0.015, 0, 0, 0, 0, 0.019], "Cu from the precursor alone, if its residues can form solids, and its carbon graphite, with no barrier": [0, 0.015, 0, 0, 0, 0, 0.0078], "atoms from AlH3(N(CH3)3) alone, in one dose after a long exposure of the clean face": [5300, 110000, 1200000, 8000000, 12000000, 11000000, 11000000], "C left in broken ligands by its first dose": [1.1, 10, 12, 12, 12, 12, 11]}, "optB88-vdW": {"outcomes": {"50 °C": "growth, off the film's composition, with solid AlN favoured; a dose converts or removes nearly all of the main solid within reach, so the amounts may depend on that assumed depth; the co-reactant by itself, from the clean face, goes on depositing its own metal", "75 °C": "growth, off the film's composition, with solid Al4C3 favoured; a dose converts or removes nearly all of the main solid within reach, so the amounts may depend on that assumed depth; the co-reactant by itself, from the clean face, goes on depositing its own metal", "100 °C": "the cycles deposit an excess of the co-reactant's metal, off the film's composition; a dose converts or removes nearly all of the main solid within reach, so the amounts may depend on that assumed depth; the co-reactant by itself, from the clean face, goes on depositing its own metal", "125 °C": "the cycles deposit an excess of the co-reactant's metal, off the film's composition, with solid AlN favoured; a dose converts or removes nearly all of the main solid within reach, so the amounts may depend on that assumed depth; the co-reactant by itself, from the clean face, goes on depositing its own metal", "150 to 275 °C": "the cycles deposit an excess of the co-reactant's metal, off the film's composition, with solid AlN favoured; the co-reactant by itself, from the clean face, goes on depositing its own metal", "300 to 325 °C": "the cycles deposit an excess of the co-reactant's metal, off the film's composition, with solid AlN favoured; a dose converts or removes nearly all of the main solid within reach, so the amounts may depend on that assumed depth; the co-reactant by itself, from the clean face, goes on depositing its own metal", "350 °C": "the cycles deposit an excess of the co-reactant's metal, off the film's composition, with solid Al4C3 favoured; a dose converts or removes nearly all of the main solid within reach, so the amounts may depend on that assumed depth; the co-reactant by itself, from the clean face, goes on depositing its own metal", "375 to 425 °C": "the cycles deposit an excess of the co-reactant's metal, off the film's composition; a dose converts or removes nearly all of the main solid within reach, so the amounts may depend on that assumed depth; the co-reactant by itself, from the clean face, goes on depositing its own metal", "450 to 550 °C": "unlimited growth, off the film's composition, with solid C favoured; a dose converts or removes nearly all of the main solid within reach, so the amounts may depend on that assumed depth; the co-reactant by itself, from the clean face, goes on depositing its own metal", "575 to 650 °C": "unlimited growth, off the film's composition, with solid C favoured; the co-reactant by itself, from the clean face, goes on depositing its own metal"}, "°C": [100, 150, 200, 250, 300, 350, 400], "Cu in a cycle": [14, 3.8, 2.8, 3.8, 9.0, 14, 16], "Al in a cycle": [310, 6500, 67000, 340000, 1200000, 2900000, 5800000], "Cu from the precursor alone, with no sink for its carbon": [0.0052, 0.16, 0, 0, 0.01, 0.029, 0.4], "Cu from the precursor alone, if its residues can form solids, and its carbon graphite, with no barrier": [0.0052, 0.16, 0, 0, 0.0099, 0.03, 0.31], "atoms from AlH3(N(CH3)3) alone, in one dose after a long exposure of the clean face": [310, 6500, 67000, 340000, 1200000, 2900000, 5800000], "C left in broken ligands by its first dose": [0.48, 9.4, 7.6, 4.3, 7.1, 12, 4.3]}, "RPBE": {"outcomes": {"50 °C": "growth, off the film's composition; a dose converts or removes nearly all of the main solid within reach, so the amounts may depend on that assumed depth; the co-reactant by itself, from the clean face, goes on depositing its own metal", "75 °C": "growth, off the film's composition; the co-reactant by itself, from the clean face, goes on depositing its own metal", "100 °C": "growth; the co-reactant by itself, from the clean face, goes on depositing its own metal", "125 to 150 °C": "the cycles deposit an excess of the co-reactant's metal, off the film's composition; a dose converts or removes nearly all of the main solid within reach, so the amounts may depend on that assumed depth; the co-reactant by itself, from the clean face, goes on depositing its own metal", "175 to 250 °C": "the cycles deposit an excess of the co-reactant's metal, off the film's composition; the co-reactant by itself, from the clean face, goes on depositing its own metal", "275 °C": "unlimited growth, off the film's composition, with solid C favoured; a dose converts or removes nearly all of the main solid within reach, so the amounts may depend on that assumed depth; the co-reactant by itself, from the clean face, goes on depositing its own metal", "300 to 325 °C": "the cycles deposit an excess of the co-reactant's metal, off the film's composition; a dose converts or removes nearly all of the main solid within reach, so the amounts may depend on that assumed depth; the co-reactant by itself, from the clean face, goes on depositing its own metal", "350 to 375 °C": "the cycles deposit an excess of the co-reactant's metal, off the film's composition, with solid AlN favoured; a dose converts or removes nearly all of the main solid within reach, so the amounts may depend on that assumed depth; the co-reactant by itself, from the clean face, goes on depositing its own metal", "400 °C": "growth, off the film's composition, with solid AlN favoured; a dose converts or removes nearly all of the main solid within reach, so the amounts may depend on that assumed depth; the co-reactant by itself, from the clean face, goes on depositing its own metal", "425 °C": "unlimited growth, off the film's composition, with solid AlN favoured; the co-reactant by itself, from the clean face, goes on depositing its own metal", "450 °C": "unlimited growth, off the film's composition, with solid C favoured; a dose converts or removes nearly all of the main solid within reach, so the amounts may depend on that assumed depth; the co-reactant by itself, from the clean face, goes on depositing its own metal", "475 to 650 °C": "unlimited growth, off the film's composition, with solid C favoured; the co-reactant by itself, from the clean face, goes on depositing its own metal"}, "°C": [100, 150, 200, 250, 300, 350, 400], "Cu in a cycle": [7.2, 5.4, 4.9, 5.2, 12, 30, 12], "Al in a cycle": [16, 420, 1500, 2000, 1800, 100, 46], "Cu from the precursor alone, with no sink for its carbon": [0, 0.018, 0.023, 0.66, 0.82, 0.59, 1.1], "Cu from the precursor alone, if its residues can form solids, and its carbon graphite, with no barrier": [0, 0.018, 0.023, 0.66, 0.82, 0.34, 0.23], "atoms from AlH3(N(CH3)3) alone, in one dose after a long exposure of the clean face": [75, 740, 2000, 2000, 1800, 1700, 1600], "where_the_layer_swings_from_cycle_to_cycle_so_that_the_last_ones'_mean_is_given": "75 and 375 to 400 °C", "C left in broken ligands by its first dose": [0, 0.29, 4.4, 4.6, 0.53, 0.042, 0.09]}, "rev-vdW-DF2, if every adsorbate crowds every other": {"50 °C": "no growth of CuAl2; the co-reactant by itself, from the clean face, goes on depositing its own metal", "75 to 125 °C": "no growth of CuAl2, with solid AlN favoured; the co-reactant by itself, from the clean face, goes on depositing its own metal", "150 °C": "no growth of CuAl2, with solid C favoured; the co-reactant by itself, from the clean face, goes on depositing its own metal", "175 °C": "no growth of CuAl2, with solid AlN favoured; the co-reactant by itself, from the clean face, goes on depositing its own metal", "200 °C": "the cycles deposit an excess of the co-reactant's metal, with solid AlN favoured; the co-reactant by itself, from the clean face, goes on depositing its own metal", "225 to 300 °C": "no growth of CuAl2, with solid C favoured; the co-reactant by itself, from the clean face, goes on depositing its own metal", "325 °C": "no growth of CuAl2, with solid AlN favoured; the co-reactant by itself, from the clean face, goes on depositing its own metal", "350 to 550 °C": "no growth of CuAl2, with solid C favoured; the co-reactant by itself, from the clean face, goes on depositing its own metal", "575 °C": "no growth of CuAl2, with solid AlN favoured; the co-reactant by itself, from the clean face, goes on depositing its own metal", "600 to 650 °C": "unlimited growth, off the film's composition, with solid C favoured; the co-reactant by itself, from the clean face, goes on depositing its own metal"}}, "one_simulated_cycle": {"about": "Cycle 100 of rev-vdW-DF2's simulation at 50 °C, on each nm². Only the largest amounts are given.", "doses": [{"dose": "[Cu(Me-amd)]2", "gases_given_off_less_taken_up": {"[Cu(Me-amd)]2(g)": -8.8, "AlH2(Me-amd)(g)": 7.5, "HMe-amd(g)": 3.8}, "left_after_its_purge": {"Me-amd*": 3.5, "Al*": 3.3, "Al(Me-amd)*": 2.7, "Cu*": 0.067}, "change_in_solids": {"CuAl(s)": 18, "Al(s)": -13, "CuAl2(s)": -0.71}}, {"dose": "AlH3(N(CH3)3)", "gases_given_off_less_taken_up": {"H2(g)": 510, "N(CH3)3(g)": 350, "AlH3(N(CH3)3)(g)": -350, "AlH2(Me-amd)(g)": 6.3, "AlH3(g)": 0.88}, "left_after_its_purge": {"Al*": 13, "H*": 5.3, "AlH3*": 4.0, "AlH2*": 0.68, "AlH*": 0.1}, "change_in_solids": {"Al(s)": 310, "CuAl2(s)": 18, "CuAl(s)": -18}}]}, "simulated_window_up_to_400_°C": {"rev-vdW-DF2": "none", "r²SCAN+rVV10": "none", "optB88-vdW": "none", "RPBE": "none", "agreement": "No functional has one.", "rev-vdW-DF2, if every adsorbate crowds every other": "none"}}